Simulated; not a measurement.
{"formula": "Sr2TmNbO6", "space_group": "Imm2", "property": "spontaneous polarisation and its reversal", "method": {"name": "r²SCAN, by the Berry phase along a path from a relaxed non-polar structure, at 0 K", "program": "Our DFT code, with our own scripts for that structure, the path, the branch and the barrier", "known_error": "In our tests on 22 ferroelectric phases, the polarisation at 0 K was typically 28% from the one measured at finite temperature and usually too high, by half or more in all five with barriers under 5 meV per atom. At worst it was 6.6 times the measured one in SrBi₂Ta₂O₉ and 3.5 times in Sn₂P₂S₆, or 1.9 and 2.3 times other published values, which we took up only after seeing those misses. No measurement tests the barrier or the field."}, "notes": ["The polarisation is the change from the reference, a non-polar structure halfway to the reversed crystal, on the one branch that the Berry phase follows over 5 points of a path from there to the crystal, which are interpolated and not relaxed. It is the charge that this route carries, and one that moves other atoms, or turns whole molecules, can give another size or the opposite sign.", "The reference was relaxed with its symmetry held, and is given with its own axes, origin and order of sites.", "The shifts of the crystal's sites run from the reference to the crystal, and are measured from the mean of the O atoms.", "The reference is the top of the path. Another route could be easier.", "The ideal field comes from the path's steepest slope of the energy against the polarisation, with the whole crystal turning over at once. Real crystals switch at far lower fields, by moving the walls between domains, if they don't break down first.", "Of three far references that were found, DFT was given only the one that a learned potential, PET-OMat, chose after relaxing each itself. No value here is the potential's.", "References were sought only in the crystal's primitive cell. An antipolar order that needs a larger cell wasn't tried, and could lie far lower, even below the crystal.", "The tests that give the known error had no compound of Tm.", "The remaining notes are on the crystal's structure and ground state.", "Tm is calculated as trivalent, with its 4f electrons held in the core, so their moment and levels are left out. Its PAW file is pslibrary's, regenerated with an added f projector that was set by agreement with VASP.", "Tm's empty 4f level may really lie below the conduction band, and narrow the gap.", "The gap in r²SCAN is usually too narrow, unless a real 4f level lies inside it."], "caution": "Some of these results are doubtful; see the notes after them.", "values": {"spontaneous_polarisation_μC_per_cm2": 23.9, "switching_barrier_upper_bound_meV_per_atom": 1.3, "polar_well_depth_upper_bound_meV_per_atom": 1.3, "ideal_switching_field_upper_bound_MV_per_cm": 1.0, "its_components_along_the_axes_μC_per_cm2": {"c": 23.9}, "quanta_between_branches_μC_per_cm2": {"c": 66.3}, "shifts_along_the_polarisation_Å": {"Sr": 0.25, "Tm": 0.11, "Nb": 0.09, "O1": 0.01, "O2": 0.01, "O3": -0.02}, "reference_band_gap_eV": 3.55, "reference_energy_above_the_crystal_meV_per_atom": 1.3, "reference_structure": {"space_group": "Fm-3m", "cell": {"a": 8.276}, "sites": [["Sr", "8c", 0.25, 0.25, 0.25], ["Tm", "4a", 0, 0, 0], ["Nb", "4b", 0.5, 0.5, 0.5], ["O", "24e", 0.2611, 0, 0]]}}, "structure": {"cell": {"a": 5.847, "b": 8.267, "c": 5.883}, "sites": [["Sr", "4d", 0, 0.2506, 0], ["Tm", "2a", 0, 0, 0.4759], ["Nb", "2b", 0, 0.5, 0.4731], ["O", "4c", 0.2538, 0, 0.1974], ["O", "4c", 0.2684, 0, 0.7201], ["O", "4d", 0, 0.2611, 0.4546]], "relaxed_in": "r²SCAN", "starting_structure": "a calculated one from the Materials Project"}, "ground_state": {"method": "r²SCAN", "program": "our DFT code", "energy_above_hull_meV_per_atom": 53, "magnetic_order_without_4f_moments": "none"}, "notes_on_the_results": {"notes": ["The path has a gap at every point that was calculated.", "The search went on to far references, which take a large shear, or a shift of over 1.2 Å for some atom or 0.56 Å as a root mean square. Their paths' values are printed only for comparison, since a real crystal may well not switch by so long a route.", "A far one, in space group F222, lies 1172 meV per atom above the crystal. Its unrelaxed path's barrier is 1172 meV per atom, and it carries 40.4 μC/cm².", "The remaining notes are on the crystal's structure and ground state.", "The crystal's relaxation began in space group Pnn2 with 20 atoms in the primitive cell, and ended within 0.03 Å of the higher symmetry of space group Imm2.", "The crystal lies 53 meV per atom above another structure of this formula, one built by analogy with a form of Sr₂LuNbO₆, in space group P2_1/c."]}, "run_times": {"this_property": ["Our DFT code, r²SCAN relaxation, 3 runs (10 atoms): from 14 s (144 k-points, 2 steps) to 24 s (4×4×4 k-mesh, 11 steps) on 4 vCPUs (AMD EPYC), summing to 53 s.", "Our DFT code, r²SCAN single point, 2 runs (10 atoms): 8 s (7×7×7 k-mesh) and 20 s (288 k-points) on 4 vCPUs (AMD EPYC).", "Our DFT code, r²SCAN single point with band energies, 3 runs (10 atoms): from 6 s (4×4×4 k-mesh, bands at 2 k-points) to 14 s (189 k-points, bands at 8 k-points) on 4 vCPUs (AMD EPYC), summing to 30 s.", "Our DFT code, r²SCAN single point with band energies (10 atoms, 189 k-points, bands at 143 k-points): 12 s on 16 vCPUs (AMD EPYC).", "Our DFT code, r²SCAN single point with Berry-phase polarisation, 7 runs (10 atoms): from 7 s (5×5×5 k-mesh) to 29 s (8×8×8 k-mesh) on 4 vCPUs (AMD EPYC), summing to 1.8 min.", "Our DFT code, r²SCAN single point with Berry-phase polarisation, 8 runs (10 atoms, 8×8×8 k-mesh): 13 to 21 s each on 16 vCPUs, summing to 2.1 min.", "The learned potential PET-OMat, screening of polarisation-switching paths (10 atoms, 3 paths): 18 s on 4 vCPUs (AMD EPYC).", "Together these used 53 vCPU-minutes."]}}